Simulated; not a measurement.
{"formula": "VMn4Ga3", "space_group": "P4/mmm", "property": "magnetic moments under pressure", "method": {"name": "r²SCAN, from cells of slightly less and more volume with the shape and atoms relaxed, at 0 K", "program": "dft", "known_error": "In our tests of r²SCAN on three strongly magnetic metals, the net moment's fall with pressure was within 12% of the measured one in two of them, but three times too small in YFe₂, and in 29 crystals whose d ln m/d ln V was 1 or more, another meta-GGA found no magnetic order in half, and typically differed by a factor of two in the rest."}, "notes": ["r²SCAN can give V, Cr or Mn moments that are too large, or that the real metal lacks, and may then make it far too soft. In one test, on ten metals in which a third or more of the atoms were of those elements and had at least 1 μB, three bulk moduli were 24 to 43% below the measured ones, and the rest within 18%.", "The remaining notes are on the crystal's structure and ground state.", "r²SCAN can give a metal moments that are too large, or that the real one lacks, and can choose the wrong order.", "r²SCAN's large moments on Mn made several metals' volumes over 5% too large in our tests."], "values": {"log_moment_slope_with_log_volume": 0.85, "hydrostatic_bulk_modulus_GPa": 92.6}, "structure": {"cell": {"a": 3.134, "c": 11.579}, "sites": [["V", "1a", 0, 0, 0], ["Mn", "2h", 0.5, 0.5, 0.122], ["Mn", "2h", 0.5, 0.5, 0.3754], ["Ga", "1b", 0, 0, 0.5], ["Ga", "2g", 0, 0, 0.2454]], "relaxed_in": "r²SCAN", "starting_structure": "a calculated one from the Alexandria database"}, "ground_state": {"method": "r²SCAN", "program": "dft", "energy_above_hull_meV_per_atom": 54, "magnetic_order": "ferrimagnetic"}, "notes_on_the_results": {"notes": ["With 2% less and more volume (steps of 0.02 in ln V), and the shape and atoms relaxed, in the same magnetic order, the pressure changes by +1.95 and −1.75 GPa, which is a bulk modulus of 92.6 GPa. Each 1% of volume changes a by 0.29% and c by 0.42%.", "The integral of the spin density's size, which is 2.16 μB per atom, changes by −1.72% when squeezed and by +1.67% when stretched, so d ln m/d ln V is 0.85. The net moment changes by −0.144 and +0.142 μB per formula unit."]}, "run_times": {"this_property": ["r²SCAN relaxation in a fixed cell, 7 runs (8 atoms, 726 k-points, spin-polarised): from 21 s to 29 s (both of those: 2 steps) on 16 vCPUs (Intel Xeon), summing to 2.8 min."]}}